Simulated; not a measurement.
{"title": "First ligand exchange, on Ge(100)-(2×1), with one OH and one H on each dimer, and every OH on the same side of the row: SiCl₄ binds at O–H and loses Cl as HCl", "sort": "first ligand exchange", "process": "Steps of this sort occur in a precursor's half-cycle of atomic layer deposition. These molecules and this surface are one of many combinations that were calculated for comparison, and need not be a working process.", "equation": "O–H* + SiCl₄ → O–SiCl₃* + HCl", "notation": "A star marks what is bound to the surface.", "surface": "Ge(100)-(2×1), with one OH and one H on each dimer, and every OH on the same side of the row", "molecules": ["SiCl₄, silicon tetrachloride", "HCl, hydrogen chloride"], "series": [{"series": "on several surfaces: SiCl₄ binds at X–H and loses Cl as HCl", "what_changes": "the surface", "here": "Ge(100)-(2×1), with one OH and one H on each dimer, and every OH on the same side of the row"}, {"series": "on Ge(100)-(2×1), with one OH and one H on each dimer, and every OH on the same side of the row: MCl₄ binds at O–H and loses Cl as HCl", "what_changes": "the central atom M", "here": "Si"}, {"series": "on Ge(100)-(2×1), with one OH and one H on each dimer, and every OH on the same side of the row: a precursor of Si binds at O–H and loses Cl as HCl", "what_changes": "the rest of the precursor", "here": "SiCl₄"}], "method": {"slab": "The slab was cut from the bulk crystal, with 7 atomic layers and an H-capped back. The lowest 2 layers and their H are held. The best arrangements from annealing with the learned potential PET-MAD-S were at most 0.01 eV lower in DFT. The cell has r²SCAN+rVV10's own lattice constants. For this record DFT relaxed all but the 32 held atoms of the slab's 84 (Ge₅₆H₂₄O₄), in a periodic cell of 11.31 by 11.31 Å at 90° (1.28 nm²) that is 27.5 Å high.", "dft": "Plane-wave PAW DFT in our DFT code, with a cutoff of 540 eV (around which the plane waves fade out), a 2×2 mesh of k-points shifted from Γ by 0.5 and 0.5 of a step, Gaussian smearing of 0.01 eV and a dipole correction. Each gas is one molecule in a box, at the same cutoff. Structures were converged on r²SCAN+rVV10's own forces, to 0.03 eV/Å unless a doubt says otherwise, by our optimiser, in which a learned potential only chooses the next point. Each energy is then a single point with a search for lower electronic states, magnetic ones included. The values in HSE06-D3(BJ), rev-vdW-DF2, RPBE and ωB97M-V are such single points on r²SCAN+rVV10's structures, and not those methods' own minima or saddles. RPBE has no dispersion term, so can put a state that dispersion binds, as it does a large adsorbed molecule, far too high.", "search": "Paths were searched with the potential PET-MAD (PET-MAD-S 1.6, learned from r²SCAN without spin), with D3(BJ) added. From 2 choices of reacting atoms it relaxed 263 poses with the bonds half made, tried to climb from 33 of them to saddles, and drove the bonds from 20 other starts, and found 49 paths, repeats included. A second learned potential made 150 further searches for saddles and relaxed 200 poses of the adsorbed gas. The path that is given began as the second potential's proposal. 8 of the lowest paths were then tried in DFT. Each saddle has a negative curvature in DFT, and was followed down on both sides. A lower path, or another reaction altogether, may exist. Any barrier between the gas and the path's start wasn't searched for in DFT.", "clusters": "A value “on a cluster” is the slab's in ωB97M-V, plus the named method's less ωB97M-V's on H4Cl4GeOSi, which is cut from each structure around the reacting atoms, with H on its 3 cut bonds. A gas is its own cluster. Those runs are our DFT code's, all-electron and scalar-relativistic, with the functionals in x2c-TZVPPall with added diffuse functions, and with no counterpoise correction. CCSD(T) is on restricted Hartree–Fock orbitals, with a frozen core and frozen natural orbitals, in x2c-TZVPPall, and MP2 adds the step to x2c-QZVPPall with diffuse functions, without extrapolating. Whatever the cluster leaves out, such as most of a molecule's binding by dispersion, stays the hybrid's. As a test of the cut, the change from r²SCAN+rVV10 to ωB97M-V in the reaction energy differs by 0.08 eV between cluster and slab, or 13% of that value.", "zero_point_terms": "They are harmonic, from the vibrations of 8 atoms at and around the reacting bonds, with all the others held. Each is for r²SCAN+rVV10's own states, and needn't suit a method whose value is between others.", "warnings": "The optimiser's points go through the program's interface for dynamics, which can warn of a trajectory's energy whenever the search jumps to an unrelated structure. A real change of electronic state at a given structure shows against its single point, and is then listed as a doubt."}, "known_errors": ["This sort of step missed our check against measurements. Against 4 measured apparent activation energies, of silanes with silica's OH and of water with Al–CH₃, with zero-point terms added, r²SCAN+rVV10 was off by 0.27 eV on average (31% of their mean size), and too low in 2. On the same structures the error was 0.26 eV (30%) in HSE06-D3(BJ), 0.28 eV (33%) in rev-vdW-DF2, 0.48 eV (56%) in RPBE. Of 5 differences over 0.3 eV between those cases, r²SCAN+rVV10 had the right sign in 3, and was off by 0.45 eV (55%) on average. One reference was measured in supercritical CO₂, and one is our slope through two measured rates. No barrier of a metal precursor, or on a nitride, was checked. As a rough test of energies, one molecule's ligand exchanges in r²SCAN+rVV10 released this share of a whole cycle's measured heat, which includes the film's condensation: 72% for Al₂O₃.", "In 97 random steps of this kind, searched with one potential, a second search with twice the tries found a path more than 0.1 eV lower, or one with no barrier, in 16, where barriers averaged 0.9 eV. Three slower ones hadn't ended, and neither search can find a mechanism that wasn't among its routes.", "On our structures, mostly of non-metals, VASP's single points repeated 133 of r²SCAN+rVV10's barriers to 0.008 eV on average (1% of their mean size), and 159 reaction energies to 0.012 eV (1%). A finer k-mesh moved such values by under 0.01 eV on average (under 1%), and by 0.17 eV at most.", "Energies are electronic ones, extrapolated to no smearing, with no zero-point, thermal or entropy terms and no spin–orbit coupling. They hold for this slab and coverage, and the slab's size wasn't varied for this case."], "reacting_bonds": {"site_and_mechanism": "at an OH bonded to one Ge, with that group's own hydrogen", "bonds_to_form": ["H82–Cl87", "Si85–O81"], "bonds_to_break": ["O81–H82", "Si85–Cl87"]}, "outcome": "Two saddles were found on the path. The path's largest rise is from the path's end to the products apart.", "values": [{"quantity": "barrier", "definition": "The energy of saddle 1 less that of the adsorbed complex. It's the path's largest rise from a minimum to a later saddle. The path itself starts 0.21 eV above the latter, and no barrier between those two was calculated. In CCSD(T) on a cluster and RPBE, another of the path's saddles or minima gives a larger value, which is the one given.", "eV": null, "withheld_because": ["The adsorbed complex is probably already the adduct into which the top saddle leads, so this rise would be that adduct's release."]}, {"quantity": "saddle's energy from the gas", "definition": "The energy of saddle 1 less that of the reactants apart. It's negative where the saddle lies below the gas's level. In CCSD(T) on a cluster and RPBE, another of the path's saddles or minima gives a larger value, which is the one given.", "eV": {"r²SCAN+rVV10": -0.15, "CCSD(T) on a cluster": -0.14, "HSE06-D3(BJ)": -0.27, "rev-vdW-DF2": -0.09, "RPBE": 1.11, "ωB97M-V": -0.27}, "agreement": "The slab's 4 methods with dispersion agree on the sign, and span 0.18 eV, or 120% of r²SCAN+rVV10's value. RPBE, without dispersion, has the opposite sign to r²SCAN+rVV10.", "zero_point_term_to_add_eV": {"r²SCAN+rVV10": 0.02}}, {"quantity": "reverse barrier", "definition": "The energy of saddle 1 less that of the path's end. It's the largest such rise on the way back from the path's end. In CCSD(T) on a cluster and RPBE, another of the path's saddles or minima gives a larger value, which is the one given.", "eV": {"r²SCAN+rVV10": 0.84, "CCSD(T) on a cluster": 0.97, "HSE06-D3(BJ)": 0.82, "rev-vdW-DF2": 0.79, "RPBE": 0.78, "ωB97M-V": 0.81}, "agreement": "The slab's 4 methods with dispersion span 0.05 eV, or 6% of r²SCAN+rVV10's value.", "zero_point_term_to_add_eV": {"r²SCAN+rVV10": 0.06}}, {"quantity": "largest rise", "definition": "Each method's own largest rise from one state to a later one, between the reactants and the products, among the states that it calculated. In r²SCAN+rVV10 it's from the path's end to the products apart.", "eV": null, "withheld_because": ["The adsorbed complex is probably already the adduct into which the top saddle leads, so this rise would be that adduct's release."]}, {"quantity": "adsorption energy", "definition": "The energy of the adsorbed complex less that of the reactants apart. It's negative where the gas binds. In that state O81–Si85 formed already, though none of the step's bonds has parted. Only places near the reacting sites were searched.", "eV": {"r²SCAN+rVV10": -0.51, "CCSD(T) on a cluster": -0.46, "HSE06-D3(BJ)": -0.6, "rev-vdW-DF2": -0.49, "RPBE": 0.85, "ωB97M-V": -0.59}, "agreement": "The slab's 4 methods with dispersion agree on the sign, and span 0.11 eV, or 22% of r²SCAN+rVV10's value. RPBE, without dispersion, has the opposite sign to r²SCAN+rVV10.", "zero_point_term_to_add_eV": {"r²SCAN+rVV10": 0.03}}, {"quantity": "reaction energy", "definition": "The energy of the products apart less that of the reactants apart. It's negative where the step releases energy. The surface after was relaxed from this path's end, and may not be in its lowest form.", "eV": {"r²SCAN+rVV10": -0.6, "CCSD(T) on a cluster": -0.74, "HSE06-D3(BJ)": -0.71, "rev-vdW-DF2": -0.53, "RPBE": 0.22, "ωB97M-V": -0.71}, "agreement": "The slab's 4 methods with dispersion agree on the sign, and span 0.18 eV, or 30% of r²SCAN+rVV10's value. RPBE, without dispersion, has the opposite sign to r²SCAN+rVV10.", "zero_point_term_to_add_eV": {"r²SCAN+rVV10": -0.1}}, {"quantity": "reaction energy before anything leaves", "definition": "The energy of the path's end less that of the reactants apart.", "eV": {"r²SCAN+rVV10": -0.99, "CCSD(T) on a cluster": -1.11, "HSE06-D3(BJ)": -1.09, "rev-vdW-DF2": -0.88, "RPBE": 0.33, "ωB97M-V": -1.08}, "agreement": "The slab's 4 methods with dispersion agree on the sign, and span 0.21 eV, or 21% of r²SCAN+rVV10's value. RPBE, without dispersion, has the opposite sign to r²SCAN+rVV10.", "zero_point_term_to_add_eV": {"r²SCAN+rVV10": -0.04}}, {"quantity": "desorption energy of what leaves", "definition": "The energy of the products apart less that of the path's end. It includes the surface's relaxation afterwards, and no barrier to it was searched for.", "eV": {"r²SCAN+rVV10": 0.39, "CCSD(T) on a cluster": 0.37, "HSE06-D3(BJ)": 0.38, "rev-vdW-DF2": 0.35, "RPBE": -0.11, "ωB97M-V": 0.37}, "agreement": "The slab's 4 methods with dispersion agree on the sign, and span 0.04 eV, or 10% of r²SCAN+rVV10's value. RPBE, without dispersion, has the opposite sign to r²SCAN+rVV10.", "zero_point_term_to_add_eV": {"r²SCAN+rVV10": -0.05}}], "rate_constants": {"about": "log₁₀ of rates in s⁻¹ over one saddle at one site, by harmonic transition-state theory. Each takes its method's energies, and r²SCAN+rVV10's quantum vibrations of the atoms that the zero-point terms cover, with those under 50 cm⁻¹ raised to that. The spread is that of the methods with dispersion. It isn't the whole error, since tunnelling, other paths, anharmonic motion and the other atoms' entropy are left out. None is given where a barrier is too low for the theory, or from a molecule that the method binds by under 3kT. They haven't been checked against measurements, and aren't rates of growth or etching.", "tables": [{"of": "From the gas over saddle 1. It's for a free site and an ideal gas at 1 Torr, and holds while adsorbed molecules mostly desorb again. None is given where they would mostly fill the site. In CCSD(T) on a cluster and RPBE another saddle or minimum gives a larger rise, so there the step is probably slower.", "rates": [{"celsius": 100, "log10_per_second": {"r²SCAN+rVV10": 2.0, "CCSD(T) on a cluster": 2.5, "HSE06-D3(BJ)": 3.6, "rev-vdW-DF2": 1.1, "RPBE": -13.9, "ωB97M-V": 3.6}, "spread_in_decades": 2.5}, {"celsius": 200, "log10_per_second": {"r²SCAN+rVV10": 1.8, "CCSD(T) on a cluster": 2.2, "HSE06-D3(BJ)": 3.0, "rev-vdW-DF2": 1.1, "RPBE": -10.7, "ωB97M-V": 3.0}, "spread_in_decades": 1.9}, {"celsius": 300, "log10_per_second": {"r²SCAN+rVV10": 1.6, "CCSD(T) on a cluster": 2.0, "HSE06-D3(BJ)": 2.7, "rev-vdW-DF2": 1.1, "RPBE": -8.7, "ωB97M-V": 2.7}, "spread_in_decades": 1.6}, {"celsius": 400, "log10_per_second": {"r²SCAN+rVV10": 1.6, "CCSD(T) on a cluster": 1.9, "HSE06-D3(BJ)": 2.4, "rev-vdW-DF2": 1.1, "RPBE": -7.2, "ωB97M-V": 2.5}, "spread_in_decades": 1.4}]}, {"of": "Backwards from the path's end over saddle 1. The molecule can desorb instead, so this doesn't rank gases by how readily they react. In CCSD(T) on a cluster and RPBE another saddle or minimum gives a larger rise, so there the step is probably slower.", "rates": [{"celsius": 100, "log10_per_second": {"r²SCAN+rVV10": -0.1, "CCSD(T) on a cluster": -1.2, "HSE06-D3(BJ)": 0.1, "rev-vdW-DF2": 0.6, "RPBE": null, "ωB97M-V": 0.3}, "spread_in_decades": 1.8}, {"celsius": 200, "log10_per_second": {"r²SCAN+rVV10": 2.5, "CCSD(T) on a cluster": 1.7, "HSE06-D3(BJ)": 2.7, "rev-vdW-DF2": 3.0, "RPBE": null, "ωB97M-V": 2.8}, "spread_in_decades": 1.3}, {"celsius": 300, "log10_per_second": {"r²SCAN+rVV10": 4.2, "CCSD(T) on a cluster": 3.5, "HSE06-D3(BJ)": 4.4, "rev-vdW-DF2": 4.6, "RPBE": null, "ωB97M-V": 4.5}, "spread_in_decades": 1.1}, {"celsius": 400, "log10_per_second": {"r²SCAN+rVV10": 5.4, "CCSD(T) on a cluster": 4.8, "HSE06-D3(BJ)": 5.5, "rev-vdW-DF2": 5.8, "RPBE": null, "ωB97M-V": 5.6}, "spread_in_decades": 1.0}]}]}, "notes": ["Where two minima follow each other on the path, the saddle between them wasn't located. They can differ in conformation or in bonding.", "A separate search over sites and conformers found no product of this equation alone that lies more than 0.05 eV below this path's."], "states": {"about": "All of these are r²SCAN+rVV10's, unless a key names another method. An atom's number is its place in the cell, and a bonded neighbour is any atom within about 1.3 times the sum of the covalent radii, which at a saddle can be a mere contact. Energies count from the surface before the step, with any arriving gas far away. An imaginary wavenumber is from DFT's curvature along a direction that the optimiser's model gave, so its size is a lower limit. Stiff vibrations are the harmonic ones above 1300 cm⁻¹, of the atoms around the reacting bonds alone. Bader's charges are left out where their basins were doubtful, and on a slab with covalent bonds between like atoms, where their signs can mislead. Löwdin's are on another scale, and are too positive by the electrons that their orbitals miss, as their mean shows. A slab's gap and edges are those of the whole thin slab at its k-points, surface states and underside included, so they aren't the material's own. Those points omit Γ, so they can overstate even the slab's gap, and serve only to compare states. Where a molecule has no bound empty level, its LUMO is a state of its box. The dipole is the whole cell's, and is positive where its positive end is on top.", "in_order": [{"state": "the surface before the step", "is": "a minimum", "lengths_Å": {"O81–H82": 0.96}, "stiff_vibrations_per_cm": [3786], "bonded_neighbours_Å": {"O81": "H82 0.96, Ge55 1.80", "H82": "O81 0.96"}, "loewdin_charges_e": {"O81": -0.72, "H82": 0.42, "mean of all atoms": 0.03}, "gap_eV": {"r²SCAN+rVV10": 1.4, "HSE06-D3(BJ)": 1.8}, "band_edges_from_the_vacuum_eV": {"r²SCAN+rVV10": {"highest_filled": -5.07, "lowest_empty": -3.67}, "HSE06-D3(BJ)": {"highest_filled": -5.31, "lowest_empty": -3.5}}, "dipole_e_Å": -0.13}, {"state": "the arriving gas", "is": "a molecule of SiCl₄", "lengths_Å": {"Si85–Cl87": 2.02}, "bonded_neighbours_Å": {"Si85": "Cl88 2.02, Cl87 2.02, Cl89 2.02, Cl86 2.02", "Cl87": "Si85 2.02"}, "loewdin_charges_e": {"Si85": 1.18, "Cl87": -0.2, "mean of all atoms": 0.08}, "homo_lumo_gap_eV": {"r²SCAN+rVV10": 7.08, "HSE06-D3(BJ)": 7.89}}, {"state": "the adsorbed complex", "is": "a minimum off the path, the lowest that was found with the gas whole, which may lie at another site", "energy_eV": -0.51, "lengths_Å": {"Si85–Cl87": 2.15, "Si85–O81": 1.72, "Cl89–Ge55": 3.07}, "stiff_vibrations_per_cm": [1341, 2836], "bonded_neighbours_Å": {"Ge55": "O81 1.97, Ge47 2.45, Ge48 2.47, Ge54 2.49", "O81": "H82 1.01, Si85 1.72, Ge55 1.97", "Si85": "O81 1.72, Cl86 2.05, Cl88 2.08, Cl87 2.15, Cl89 2.33", "Cl87": "Si85 2.15", "Cl89": "Si85 2.33"}, "loewdin_charges_e": {"Ge55": 0.41, "O81": -0.65, "Si85": 1.25, "Cl87": -0.33, "Cl89": -0.38, "mean of all atoms": 0.03}, "gap_eV": {"r²SCAN+rVV10": 1.43, "HSE06-D3(BJ)": 1.83}, "dipole_e_Å": -0.64}, {"state": "the path's start", "is": "a minimum", "energy_eV": -0.3, "lengths_Å": {"H82–Cl87": 2.9, "Si85–O81": 3.21, "O81–H82": 0.96, "Si85–Cl87": 2.03}}, {"state": "saddle 1", "is": "a saddle", "energy_eV": -0.15, "lengths_Å": {"H82–Cl87": 2.49, "Si85–O81": 2.29, "O81–H82": 0.96, "Si85–Cl87": 2.05}, "angles_deg": {"O81–H82–Cl87": 97, "Si85–Cl87–H82": 74, "H82–O81–Si85": 108, "Cl87–Si85–O81": 79}, "imaginary_wavenumber_per_cm": 94, "stiff_vibrations_per_cm": [3774], "bonded_neighbours_Å": {"O81": "H82 0.96, Ge55 1.86", "H82": "O81 0.96", "Si85": "Cl87 2.05, Cl89 2.06, Cl88 2.06, Cl86 2.07", "Cl87": "Si85 2.05"}, "loewdin_charges_e": {"O81": -0.7, "H82": 0.41, "Si85": 1.17, "Cl87": -0.2, "mean of all atoms": 0.03}, "gap_eV": {"r²SCAN+rVV10": 1.4, "HSE06-D3(BJ)": 1.8}, "dipole_e_Å": -0.41}, {"state": "intermediate 1", "is": "a minimum", "energy_eV": -0.23, "lengths_Å": {"H82–Cl87": 2.39, "Si85–O81": 1.93, "O81–H82": 0.97, "Si85–Cl87": 2.08}}, {"state": "intermediate 2", "is": "a minimum", "energy_eV": -0.29, "lengths_Å": {"H82–Cl87": 2.23, "Si85–O81": 1.74, "O81–H82": 0.98, "Si85–Cl87": 2.25}}, {"state": "saddle 2", "is": "a saddle", "energy_eV": -0.22, "lengths_Å": {"H82–Cl87": 1.9, "Si85–O81": 1.7, "O81–H82": 1.01, "Si85–Cl87": 2.62}, "angles_deg": {"O81–H82–Cl87": 132, "Si85–Cl87–H82": 54, "H82–O81–Si85": 101, "Cl87–Si85–O81": 73}, "imaginary_wavenumber_per_cm": 149, "stiff_vibrations_per_cm": [2876], "bonded_neighbours_Å": {"O81": "H82 1.01, Si85 1.70, Ge55 2.00", "H82": "O81 1.01", "Si85": "O81 1.70, Cl86 2.01, Cl89 2.04, Cl88 2.13, Cl87 2.62", "Cl87": "Si85 2.62"}, "loewdin_charges_e": {"O81": -0.65, "H82": 0.38, "Si85": 1.27, "Cl87": -0.47, "mean of all atoms": 0.03}, "gap_eV": {"r²SCAN+rVV10": 1.39, "HSE06-D3(BJ)": 1.79}, "dipole_e_Å": -0.72}, {"state": "the path's end", "is": "a minimum", "energy_eV": -0.99, "lengths_Å": {"H82–Cl87": 1.32, "Si85–O81": 1.61, "O81–H82": 1.75, "Si85–Cl87": 3.82}, "stiff_vibrations_per_cm": [2451], "bonded_neighbours_Å": {"O81": "Si85 1.61, Ge55 1.87", "H82": "Cl87 1.32", "Si85": "O81 1.61, Cl86 2.01, Cl89 2.04, Cl88 2.04", "Cl87": "H82 1.32"}, "loewdin_charges_e": {"O81": -0.76, "H82": 0.25, "Si85": 1.33, "Cl87": -0.21, "mean of all atoms": 0.03}, "gap_eV": {"r²SCAN+rVV10": 1.4, "HSE06-D3(BJ)": 1.8}, "dipole_e_Å": -0.4}, {"state": "the surface after the step", "is": "a minimum", "lengths_Å": {"Si85–O81": 1.59}, "bonded_neighbours_Å": {"O81": "Si85 1.59, Ge55 1.83", "Si85": "O81 1.59, Cl86 2.02, Cl89 2.05, Cl88 2.05"}, "loewdin_charges_e": {"O81": -0.77, "Si85": 1.34, "mean of all atoms": 0.03}, "gap_eV": {"r²SCAN+rVV10": 1.39, "HSE06-D3(BJ)": 1.8}, "band_edges_from_the_vacuum_eV": {"r²SCAN+rVV10": {"highest_filled": -5.37, "lowest_empty": -3.98}, "HSE06-D3(BJ)": {"highest_filled": -5.61, "lowest_empty": -3.81}}, "dipole_e_Å": -0.35}, {"state": "the leaving gas", "is": "a molecule of HCl", "lengths_Å": {"H82–Cl87": 1.28}, "stiff_vibrations_per_cm": [2970], "bonded_neighbours_Å": {"H82": "Cl87 1.28", "Cl87": "H82 1.28"}, "loewdin_charges_e": {"H82": 0.28, "Cl87": -0.19, "mean of all atoms": 0.05}, "homo_lumo_gap_eV": {"r²SCAN+rVV10": 7.77, "HSE06-D3(BJ)": 8.29}}]}, "structures": {"about": "Positions in Å of the reacting groups and the atoms that hold them, with the vacuum along +z. The slab is periodic in its plane, so two bonded atoms may be printed a cell apart. The minima and saddles are r²SCAN+rVV10's.", "the path's start": "Ge55 0.55 -0.67 15.23; O81 -0.04 -0.61 16.95; H82 0.67 -0.80 17.57; Si85 -1.27 1.71 18.80; Cl86 -2.09 3.19 19.90; Cl87 -0.03 0.63 19.99; Cl88 -2.75 0.54 18.09; Cl89 -0.17 2.58 17.33", "saddle 1": "Ge55 0.58 -0.60 15.21; O81 0.19 -0.34 17.01; H82 0.86 -0.75 17.57; Si85 -1.04 1.10 18.29; Cl86 -2.17 2.36 19.48; Cl87 -0.03 0.08 19.75; Cl88 -2.56 0.17 17.27; Cl89 0.02 2.51 17.21", "saddle 2": "Ge55 0.62 -0.65 15.07; O81 0.41 -0.45 17.05; H82 1.33 -0.39 17.46; Si85 -0.40 0.77 17.93; Cl86 -0.87 0.45 19.86; Cl87 2.11 0.85 18.67; Cl88 -2.26 0.33 17.01; Cl89 -0.16 2.69 17.29", "the path's end": "Ge55 0.60 -0.63 15.19; O81 0.28 -0.37 17.01; H82 1.81 -0.20 17.83; Si85 -0.78 0.55 17.79; Cl86 -0.70 0.15 19.76; Cl87 2.97 0.12 18.37; Cl88 -2.67 0.21 17.11; Cl89 -0.30 2.51 17.48"}, "run_times": ["search for the step's paths with the learned potential PET-MAD and D3(BJ) (89 atoms): 3,513 s on 16 vCPUs (Intel Xeon).", "first guesses at the step's saddles with the learned potential PET-MAD and D3(BJ) (89 atoms): 222 s on 16 vCPUs (Intel Xeon).", "searches for saddles and their ends with a learned potential, and not DFT, 3 runs (89 atoms): 18 to 103 s each on one shared H100.", "turning groups about their bonds, with no energies: 3 s on 4 vCPUs (AMD EPYC).", "relaxations with a learned potential, and not DFT, 2 runs (87 to 89 atoms): 10 to 17 s each on one shared H100.", "checks of the proposed structures with the learned potential PET-MAD and D3(BJ), 2 runs (89 atoms): 28 to 846 s each on 8 vCPUs (AMD EPYC).", "r²SCAN+rVV10 relaxation in our DFT code, with the learned potential PET-MAD choosing the steps, 11 runs (84 to 89 atoms): 64 to 367 s each on 16 vCPUs (AMD EPYC, Intel Xeon).", "r²SCAN+rVV10 single point in our DFT code, with a search for lower electronic states, 17 runs (84 to 89 atoms): 99 to 317 s each on 16 vCPUs (AMD EPYC, AMD EPYC 9755, Intel Xeon, Intel Xeon 6975P-C).", "r²SCAN+rVV10 relaxation of a molecule in our DFT code, with the learned potential PET-MAD choosing the steps, 2 runs (2 to 5 atoms): 17 to 21 s each on 8 vCPUs (AMD EPYC, Intel Xeon).", "r²SCAN+rVV10 single point of a molecule in our DFT code, with a search for lower electronic states, 2 runs (2 to 5 atoms): 19 to 20 s each on 8 vCPUs (AMD EPYC, AMD EPYC 9755).", "r²SCAN+rVV10 search for saddles and their ends in our DFT code, with the learned potential PET-MAD choosing the steps, 2 runs (89 atoms): 1,855 to 1,967 s each on 16 vCPUs (Intel Xeon).", "search for the lowest product with the learned potential PET-MAD and D3(BJ) (89 atoms): 290 s on 16 vCPUs (AMD EPYC).", "rev-vdW-DF2 single point of a molecule in our DFT code, with a search for lower electronic states, 2 runs (2 to 5 atoms): 16 s each on 8 vCPUs (AMD EPYC, AMD EPYC 9755).", "RPBE single point of a molecule in our DFT code, with a search for lower electronic states, 2 runs (2 to 5 atoms): 9 to 12 s each on 8 vCPUs (AMD EPYC).", "HSE06-D3(BJ) single point of a molecule in our DFT code, with a search for lower electronic states, 2 runs (2 to 5 atoms): 13 to 19 s each on 8 vCPUs (AMD EPYC, AMD EPYC 9755).", "ωB97M-V single point of a molecule in our DFT code, with a search for lower electronic states, 2 runs (2 to 5 atoms): 49 to 65 s each on 8 vCPUs (AMD EPYC).", "rev-vdW-DF2 single point in our DFT code, with a search for lower electronic states (84 atoms): 155 s on 16 vCPUs (AMD EPYC).", "RPBE single point in our DFT code, with a search for lower electronic states (84 atoms): 106 s on 16 vCPUs (AMD EPYC).", "HSE06-D3(BJ) single point in our DFT code, with a search for lower electronic states (84 atoms): 28 s on one H200.", "ωB97M-V single point in our DFT code, with a search for lower electronic states (84 atoms): 53 s on one H200.", "rev-vdW-DF2 single points on 5 structures in our DFT code, with a search for lower electronic states (89 atoms): 481 s on 16 vCPUs (AMD EPYC).", "RPBE single points on 5 structures in our DFT code, with a search for lower electronic states (89 atoms): 714 s on 16 vCPUs (Intel Xeon).", "HSE06-D3(BJ) single points on 5 structures in our DFT code, with a search for lower electronic states (89 atoms): 132 s on one H100.", "ωB97M-V single points on 5 structures in our DFT code, with a search for lower electronic states (89 atoms): 323 s on one H100.", "r²SCAN+rVV10 force constants by finite differences in our DFT code, 6 runs (84 to 89 atoms): 394 to 3,180 s each on 16 vCPUs (AMD EPYC, AMD EPYC 9755, Intel Xeon).", "r²SCAN+rVV10 force constants by finite differences in our DFT code, 2 runs (2 to 5 atoms): 34 to 69 s each on 8 vCPUs (AMD EPYC, AMD EPYC 9755).", "single points of a molecule or a capped cluster in HSE06-D3(BJ), ωB97M-V, r²SCAN+rVV10, in a triple-zeta basis, in our DFT code, 8 runs (2 to 11 atoms): 4 to 31 s each on 8 vCPUs (AMD EPYC, Intel Xeon).", "CCSD(T) of a molecule or a capped cluster in a triple-zeta basis, with MP2 in a quadruple-zeta one, in our DFT code, 3 runs (2 to 6 atoms): 4 to 14 s each on 8 vCPUs (AMD EPYC).", "CCSD(T) of a molecule or a capped cluster in a triple-zeta basis, with MP2 in a quadruple-zeta one, in our DFT code, 5 runs (9 to 11 atoms): 22 to 126 s each on 16 vCPUs (AMD EPYC, Intel Xeon)."]}